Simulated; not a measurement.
{"formula": "PuOs4P12", "space_group": "Im-3", "property": "Mössbauer parameters", "of": {"nucleus": "189Os"}, "method": {"name": "r²SCAN", "program": "dft", "known_error": "These runs use the DFT code's usual PAW data, as the ground state did."}, "notes": ["The parameters are for atoms at rest. Velocities are for the γ ray of 36.2 keV. The coupling is eQVzz, for the ground level's tabulated quadrupole moment Q of +860 mb (Stone, IAEA, INDC(NDS)-0833, 2021).", "The hyperfine field rests on the calculated magnetic order, leaves out its orbital and dipolar parts, which can be as large, and isn't given as a value. It has hardly been tested at this nucleus, and may be several times off.", "The isomer shift is against a source of ¹⁸⁹Ir, from the density at the nucleus by a straight line that is fitted to the measured shifts of 5 sites. So few sites, none of them in an alloy, make the known error itself unsure, and three of them are complex ions, which we calculated in salts of our own choice. We haven't compared this nucleus's calculated couplings with measured ones.", "Spin–orbit coupling is left out, which can move the gradients at and beside Pu and Os. In our tests it moved some heavy elements' by next to nothing, and Bi's in Bi₂Se₃ by over half.", "The gradients are those of the magnetic state, whose order, uneven filling of the orbitals or slight distortion can give a site a gradient or an asymmetry that the structure's symmetry forbids.", "The remaining notes are on the crystal's structure and ground state.", "A partly filled 5f shell has several states in r²SCAN, and a calculation can end in one that is up to 0.1 eV per atom above the lowest, with another gap and another ranking of the magnetic orders. In our tests, r²SCAN's volumes for metals with moments on plutonium ran from 6% too small to 10% too large.", "The ground state's moments on plutonium are the spins alone, without the orbital moments that spin–orbit coupling brings. The real moments on plutonium, and their order, may be quite different, and in many such metals they vanish.", "DFT can miss strong correlation in the 5f bands of plutonium, so the real states at the Fermi level may be quite different.", "r²SCAN can give a metal moments that are too large, or that the real one lacks, and can choose the wrong order."], "structure": {"cell": {"a": 8.082}, "sites": [["Pu", "2a", 0, 0, 0], ["Os", "8c", 0.25, 0.25, 0.25], ["P", "24g", 0, 0.1428, 0.3554]], "relaxed_in": "r²SCAN", "starting_structure": "a calculated one from the Alexandria database"}, "values": {"sites": {"Os": {"isomer_shift_mm_per_s": -0.05, "quadrupole_coupling_mm_per_s": 12.45, "Vzz_1e21_V_per_m2": 17.5, "asymmetry": 0.08, "Vzz_axis": "along ⟨111⟩", "contact_hyperfine_field_T": null}}}, "ground_state": {"method": "r²SCAN", "program": "dft", "energy_above_hull_meV_per_atom": 0, "magnetic_order": "ferromagnetic", "kind_of_order_is_decided_in_this_method": false}, "notes_on_the_results": {"notes": ["At Os the calculation gives a contact hyperfine field of −16.1 T, counted as positive along the crystal's net spin moment.", "By Löwdin's projections in the DFT code, Os's d orbitals hold 7.18 electrons, and dxy + dx²−y² − (dxz + dyz)/2 − dz² is +0.04, with z along the axis of Vzz. These counts move charge from anions to cations, so they compare only between sites with like neighbours, and to about 0.03 electron. A positive imbalance makes Vzz more positive, but uneven p orbitals, which aren't counted, often outweigh it."]}, "run_times": {"this_property": ["r²SCAN single point with electric field gradients (34 atoms, 240 k-points, spin-polarised): 99 s on 16 vCPUs (Intel Xeon).", "r²SCAN single point with electric field gradients on a coarser k-mesh as a check (34 atoms, 100 k-points, spin-polarised): 1.9 min on 16 vCPUs (Intel Xeon).", "r²SCAN single point (34 atoms, 180 k-points, spin-polarised): 5.2 min on 16 vCPUs (Intel Xeon).", "Together these used 2.4 vCPU-hours."]}}